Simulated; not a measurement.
{"formula": "BaSnO3", "space_group": "Pm-3m", "property": "point defect", "of": {"defect": "Ba on Sn's site"}, "method": {"name": "r²SCAN supercell at one k-point, searched from several starting structures in PBEsol, relaxed in VASP, given its energies by single points in our DFT code, corrected for its size, and set against HSE06's band edges, with VASP's changes of energy in a larger supercell of 130 atoms", "program": "VASP 6.6.1 for the supercells' structures, with our DFT code for their energies, our DFT code for the band edges and the permittivity, and pydefect 0.10.1 for the correction", "known_error": "This sort of defect wasn't checked systematically, but donors' levels deeper than 0.1 eV were 0.4 eV from measured ones on average, and anion vacancies' 0.6 eV; formation energies were 0.5 eV off for Schottky and Frenkel pairs, nearly all in halides, and a like calculation of neutral oxygen vacancies was 0.8 eV off; those tests had no larger supercell. All those tests but the oxygen vacancies' had VASP's energies for the supercells, and not our DFT code's. The cells weren't relaxed again in our DFT code, which would usually change the energies only slightly."}, "notes": ["O₂ is taken as no richer than at 1000 K and 1 bar, and all else is at 0 K.", "The remaining notes are on the crystal's structure and ground state.", "The gap of an oxide of Zn, Cd, In or tetravalent Sn in r²SCAN is often half the real one."], "caution": "Some of these results are doubtful; see the notes after them.", "values": {"host_band_gap_eV": 2.51, "stable_charges": null, "transition_levels": [{"charges": "+2/0", "above_valence_band_eV": null, "below_conduction_band_eV": null}, {"charges": "0/-1", "above_valence_band_eV": null, "below_conduction_band_eV": null}, {"charges": "-1/-2", "above_valence_band_eV": null, "below_conduction_band_eV": null}], "formation_energy_with_fermi_level_at_valence_band_top_eV": {"+2": null, "0": null, "-1": null, "-2": 8.15}, "formation_energy_with_fermi_level_in_mid_gap_eV": 5.64, "growth_for_these_energies": {"favours_the_defect": "most", "chemical_potentials_from_elements_at_0_K_eV": {"Ba": -4.89, "Sn": -4.12}, "in_equilibrium_with": ["O₂ gas at 1000 K and 1 bar", "solid Ba₄Sn₃O₁₀ (structure by analogy)"]}, "opposite_growth": {"chemical_potentials_from_elements_at_0_K_eV": {"Ba": -3.9, "Sn": 0.0}, "in_equilibrium_with": ["elemental Sn", "solid SnO₂ from the Materials Project"], "adds_to_formation_energy_eV": 3.13}, "unpaired_electrons": {"+2": 2, "0": null, "-1": 1, "-2": 0}}, "structure": {"cell": {"a": 4.131}, "sites": [["Ba", "1a", 0, 0, 0], ["Sn", "1b", 0.5, 0.5, 0.5], ["O", "3c", 0, 0.5, 0.5]], "relaxed_in": "r²SCAN", "starting_structure": "a measured one from the Crystallography Open Database"}, "ground_state": {"method": "r²SCAN", "program": "our DFT code", "energy_above_hull_meV_per_atom": 0, "magnetic_order": "none"}, "notes_on_the_results": {"notes": ["Charges from +2 to −2 were calculated, in a supercell of 60 atoms whose images lie 10.1 Å apart. There, at one mean-value k-point, away from Γ, VASP relaxed 15 defect structures with PBEsol, and then, with r²SCAN, the best at each charge that the defect held. A relaxation stops, often at its first step in the second functional, once it is predicted to gain under 4 meV more in the first or 8 meV in the second, and that gain is counted. One that runs out of steps may have up to 50 meV left. The size correction (after Kumagai and Oba) uses a static permittivity of 18.3.", "Aligned by the mean electrostatic potential, HSE06's valence-band top lies 0.83 eV below r²SCAN's, and its conduction-band bottom 0.12 eV above r²SCAN's, whose gap is 1.56 eV with the supercell's settings. These values leave out spin–orbit coupling, which hardly changes the ground state's gap. Unless it is said below, a deep level stays put while those edges move, so its depth changes by that edge's shift.", "The formation energies and levels are from single points in our DFT code with r²SCAN, at the same k-point, on the structures that VASP relaxed: the perfect cell's and the defect's at charges of +2, +1, 0, −1 and −2. The elements' energies are our DFT code's too, as the chemical potentials are. The structures, the spins, the orbitals that decide which states count, the changes in the larger supercell and the relaxation that follows a capture are VASP's. So are r²SCAN's own gap and band edges above.", "With r²SCAN, VASP also relaxed the states that are stable or nearly so in a larger supercell, of 130 atoms whose images lie 13.1 Å apart, and corrected them likewise. That changed their energies by +0.02 eV at +2, −0.14 eV at +1, −0.02 eV at 0, −0.17 eV at −1 and −0.41 eV at −2. The results include those changes, while the structures, the relaxation that follows a capture and any other state's energy are the first cell's. A still larger cell might move (0/−1), (−1/−2) and the formation energy by up to as much again, either way.", "At a charge of +2 the hole has a wide orbital made of the band's own states, so that hole's energy is counted from the valence-band top, and moves with it from r²SCAN to HSE06. It isn't clear whether one of its orbitals shifts with a band edge from r²SCAN to HSE06, which leaves its donor level unsettled.", "At a charge of −2, it has 6 O at 2.35 Å, where Sn had 6 O at 2.07 Å. At a charge of −1, with one unpaired electron, it has 6 O at 2.34 Å, where Sn had 6 O at 2.07 Å. At a charge of 0, it has 6 O at 2.35 to 2.76 Å, where Sn had 6 O at 2.07 Å, and lies 0.7 Å off the site, and one O atom has moved 2.6 Å off its site. At a charge of +2, with two unpaired electrons and 56% of the atoms' spin on three O, it has 6 O at 2.33 to 2.83 Å, where Sn had 6 O at 2.07 Å, and lies 0.8 Å off the site, and one O atom has moved 2.5 Å off its site.", "No figures are given for its capture of an electron at a charge of −1, since the larger supercell changed the energies of the two charges very unequally, but the atoms' relaxation between them was calculated only in the smaller one.", "Not every starting structure settled in the search for a distortion that traps a hole at a charge of −2, so a lower state at a charge of −1 may have been missed.", "This method gives each carrier all of its band edge's move from r²SCAN to HSE06, or none of it, though a carrier may really take a part. Carriers that several atoms near the defect share, or that spread widely only in the larger supercell, are given none, which may leave the calculated state too low at a charge of −1. Carriers in a wide orbital are given all of it, which raises the calculated state by 0.8 eV at a charge of +2 and 0.8 eV at +1, and may be too much. So the energy at a charge of +2, +1 or −1 turns on that, and isn't settled. That leaves the list of stable charges and the levels (+2/0), (0/−1) and (−1/−2) unsettled.", "These further numbers aren't settled. At a charge of −1 the search for a trapped hole found one that is bound by 1.71 eV, but without the hole that structure relaxes in PBEsol to 0.16 eV below the counted one at −2.", "Each charge's spin was chosen in PBEsol, at a k-point that splits degenerate levels, so a higher one may be the true one. This Ba has no valence electron left to give once the defect's charge is −2, so at 0 the further holes are on the host's atoms, some of which may have formed a new bond. Only the nearest neighbours are listed, so longer bonds may be left out. HSE06 often makes so wide a gap too narrow, by a few tenths of an eV or, in the widest, by over 2 eV, so levels may lie further from one edge or both than is given, and one just inside the true gap may be missed. The edges' error also passes into the formation energies of charged states, and of those with a shallow or localised carrier.", "With two or more holes, this defect may have a lower structure than the search found, since two O atoms can then bond, and not every pair was tried. So the values that this is likeliest to change aren't given, and the others are for the structures that were found."]}, "run_times": {"this_property": ["Our DFT code, r²SCAN single point, 7 runs: from 4 s (5 atoms, 128 k-points) to 1.9 min (60 atoms, 1 k-point, spin-polarised, charged cell) on 4 vCPUs, summing to 6.9 min.", "Our DFT code, HSE06 single point (5 atoms, 128 k-points): 8 s on 16 vCPUs (AMD EPYC).", "Our DFT code, r²SCAN single point with band energies (5 atoms, 256 k-points, bands at 4 k-points): 4 s on 4 vCPUs (AMD EPYC).", "Our DFT code, r²SCAN DFPT Γ-point phonons, permittivity and Born charges with their ground state (5 atoms, 256 k-points, further k-points of its own for the field's response): 19 s on 4 vCPUs (AMD EPYC).", "pydefect, finite-size charge corrections, 25 runs: 2 to 4 s each on 4 vCPUs, summing to 64 s.", "Its runs, timed or not, include those on the perfect crystal, and any on an element, but not those behind its hull of competing phases."]}}